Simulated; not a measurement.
{"formula": "Ga2O3", "space_group": "Pbcn", "property": "point defect", "of": {"defect": "Sn on Ga's site"}, "method": {"name": "r²SCAN supercell at one k-point, searched from several starting structures in PBEsol, corrected for its size, and set against HSE06's band edges", "program": "VASP 6.6.1, with our DFT code for the band edges and the permittivity, and pydefect 0.10.1 for the correction"}, "notes": ["Charges from +1 to −1 were calculated, in a supercell of 80 atoms whose images lie 10.0 Å apart. There, at one mean-value k-point, away from Γ, VASP relaxed eleven defect structures with PBEsol, and then, with r²SCAN, the best at each charge that the defect held. A relaxation stops, often at its first step in the second functional, once it is predicted to gain under 4 meV more in the first or 8 meV in the second, and that gain is counted. One that runs out of steps may have up to 50 meV left. The size correction (after Kumagai and Oba) uses a static permittivity of 13.2 to 19.3 by axis.", "The remaining notes are on the crystal's structure and ground state.", "The gap in r²SCAN is typically 20 to 30% too narrow, by our tests."], "caution": "Some of these results are doubtful; see the notes after them.", "structure": {"cell": {"a": 7.351, "b": 4.996, "c": 5.11}, "sites": [["Ga", "8d", 0.1138, 0.2473, 0.0286], ["O", "4c", 0, 0.9525, 0.25], ["O", "8d", 0.1538, 0.3925, 0.3971]], "relaxed_in": "r²SCAN", "starting_structure": "a calculated one from the Materials Cloud three-dimensional crystals database, as copied in the data set Massive Atomic Diversity"}, "values": {"host_band_gap_eV": 4.3, "stable_charges": [1, 0], "transition_levels": [{"charges": "+1/0", "above_valence_band_eV": 4.28, "below_conduction_band_eV": 0.01, "kind": "shallow donor"}], "formation_energy_with_fermi_level_at_valence_band_top_eV": {"+1": -2.12, "0": 2.17}, "formation_energy_with_fermi_level_in_mid_gap_eV": 0.03, "growth_for_these_energies": {"favours_the_defect": "most", "chemical_potentials_from_elements_at_0_K_eV": {"Sn": -0.31, "Ga": -0.57}, "in_equilibrium_with": ["solid GaO from our own calculations", "solid Ga₄SnO₈ (structure by analogy)"]}}, "measured": ["Measured on Ga2O3 (β, C2/m): defect level below the conduction band 10 meV (for Sn, donor, activation energy)."], "ground_state": {"method": "r²SCAN", "program": "our DFT code", "energy_above_hull_meV_per_atom": 77, "magnetic_order": "none"}, "notes_on_the_results": {"notes": ["Aligned by the mean electrostatic potential, HSE06's valence-band top lies 0.80 eV below r²SCAN's, and its conduction-band bottom 0.26 eV above r²SCAN's, whose gap is 3.24 eV with the supercell's settings. Unless it is said below, a deep level stays put while those edges move, so its depth changes by that edge's shift.", "The level (+1/0) is shallow: no deeper state of its electron was found by a search that began in PBEsol, and a hydrogen-like model with a calculated band mass of 0.24 free-electron masses binds it by roughly 0.013 eV.", "At a charge of +1, it has 6 O at 2.02 to 2.15 Å, where Ga had 6 O at 1.93 to 2.13 Å.", "At a charge of −1 the extra electrons spread widely from each of the search's usual starting structures that settled in PBEsol, whose conduction band lies too low. So four distorted starting structures were relaxed again at a k-point where that band lies 1.06 eV higher. The lowest structure that kept those electrons localised was relaxed in r²SCAN at the usual k-point, and kept them there too.", "With the Fermi level at the valence-band top, the formation energy is 7.91 eV at a charge of −1. By these runs that charge is never stable, and in a larger cell the defect may not keep it.", "O₂ is taken as no richer than at 1000 K and 1 bar, and all else is at 0 K. With the Fermi level less than 2.12 eV above the valence-band top its energy is below zero, so it would form until it had pushed the Fermi level back.", "Only the nearest neighbours are listed, so longer bonds may be left out. HSE06 often makes so wide a gap too narrow, by a few tenths of an eV or, in the widest, by over 2 eV, so levels may lie further from one edge or both than is given, and one just inside the true gap may be missed. The edges' error also passes into the formation energies of charged states, and of those with a shallow or localised carrier.", "The remaining notes are on the crystal's structure and ground state.", "The crystal lies 77 meV per atom above another structure of this formula, a measured one (COD 2004987) in space group C2/m."], "on_the_method": {"known_error": "Twenty donors' levels were 0.15 eV from measured ones on average, but the seven deeper than 0.1 eV were 0.4 off and the worst 1.4; formation energies were 0.5 eV off for Schottky and Frenkel pairs, nearly all in halides, and a like calculation of neutral oxygen vacancies was 0.8 eV off."}}, "run_times": {"this_property": ["Our DFT code, r²SCAN single point (20 atoms, 75 k-points): 8 s on 4 vCPUs (AMD EPYC).", "Our DFT code, HSE06 single point with band energies (20 atoms, 36 k-points, bands at 4 k-points): 67 s on 16 vCPUs (AMD EPYC).", "Our DFT code, r²SCAN single point with band energies (20 atoms, 96 k-points, bands at 4 k-points): 11 s on 4 vCPUs (AMD EPYC).", "Our DFT code, r²SCAN DFPT Γ-point phonons, permittivity and Born charges with their ground state (20 atoms, 75 k-points, further k-points of its own for the field's response): 37 s on 16 vCPUs (AMD EPYC).", "pydefect, finite-size charge corrections, 14 runs: 2 to 3 s each on 4 vCPUs (AMD EPYC), summing to 31 s.", "Its runs, timed or not, include those on the perfect crystal, and any on an element, but not those behind its hull of competing phases."]}}